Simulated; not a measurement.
{"formula": "Ba3W2O9", "space_group": "R-3c", "property": "shifts of the vibrations at Γ with pressure", "method": {"name": "harmonic modes at Γ, from force constants by perturbation theory in r²SCAN, in cells with 2% less and more volume, with the shape and atoms relaxed", "program": "The DFT code, with our own scripts for the modes and their slopes", "known_error": "In our tests on 14 insulators without moments, half of 62 measured slopes, all under 10 cm⁻¹ per GPa, were met within 0.4, and nine in ten within 1.1."}, "notes": ["A Grüneisen parameter is −d ln ν/d ln V, and a slope is that times the frequency over the bulk modulus, both at zero pressure and 0 K.", "In our tests, two codes' Grüneisen parameters differed by up to 0.15 for lines above 170 cm⁻¹, and mostly by up to 0.4 for those from 90 to 150, and none under 90 was compared. For a line near 90 cm⁻¹ that pressure softens fast, they were −5.9 and −4.4.", "Polar modes are taken at their transverse frequencies.", "The values leave out spin–orbit coupling.", "The remaining notes are on the crystal's structure and ground state.", "In a wide-gap oxide of Ti, V, Nb, Ta, Mo or W, the gap in r²SCAN is typically 0 to 15% below the measured edge of absorption, by our tests."], "structure": {"cell": {"a": 10.159, "c": 13.996}, "sites": [["Ba", "18e", 0.3291, 0, 0.25], ["W", "12c", 0, 0, 0.145], ["O", "18e", 0.8549, 0, 0.25], ["O", "36f", -0.0014, 0.1604, 0.0896]], "relaxed_in": "r²SCAN", "starting_structure": "a measured one from the Crystallography Open Database"}, "values": {"highest_mode_slope_cm-1_per_GPa": 3.3, "highest_mode_gruneisen_parameter": 0.29, "least_gruneisen_parameter_of_modes_from_50_cm-1": -0.04, "modes": [{"frequency_cm-1": 57, "symmetry": "Eg", "allowed_in": "Raman", "gruneisen_parameter": 5.5, "slope_cm-1_per_GPa": 4.1, "kinetic_energy_and_motion": "Ba 88%"}, {"frequency_cm-1": 89, "symmetry": "A1g", "allowed_in": "Raman", "gruneisen_parameter": 2.3, "slope_cm-1_per_GPa": 2.7, "kinetic_energy_and_motion": "Ba 98%"}, {"frequency_cm-1": 190, "symmetry": "A1g", "allowed_in": "Raman", "gruneisen_parameter": 2.08, "slope_cm-1_per_GPa": 5.2, "kinetic_energy_and_motion": "O 100%; bends W₂O₉ groups"}, {"frequency_cm-1": 219, "symmetry": "A1g", "allowed_in": "Raman", "gruneisen_parameter": 0.82, "slope_cm-1_per_GPa": 2.4, "kinetic_energy_and_motion": "W 85%; bends W₂O₉ groups"}, {"frequency_cm-1": 316, "symmetry": "A2u", "allowed_in": "infrared", "gruneisen_parameter": -0.04, "slope_cm-1_per_GPa": -0.1, "kinetic_energy_and_motion": "O 83%, W 16%; bends W₂O₉ groups"}, {"frequency_cm-1": 382, "symmetry": "A1g", "allowed_in": "Raman", "gruneisen_parameter": 0.55, "slope_cm-1_per_GPa": 2.8, "kinetic_energy_and_motion": "O 92%; bends W₂O₉ groups"}, {"frequency_cm-1": 574, "symmetry": "A1g", "allowed_in": "Raman", "gruneisen_parameter": 0.38, "slope_cm-1_per_GPa": 2.8, "kinetic_energy_and_motion": "O 96%; stretches W–O symmetrically"}, {"frequency_cm-1": 770, "symmetry": "Eg", "allowed_in": "Raman", "gruneisen_parameter": 0.33, "slope_cm-1_per_GPa": 3.3, "kinetic_energy_and_motion": "O 91%; stretches W–O antisymmetrically"}, {"frequency_cm-1": 860, "symmetry": "A1g", "allowed_in": "Raman", "gruneisen_parameter": 0.3, "slope_cm-1_per_GPa": 3.4, "kinetic_energy_and_motion": "O 98%; stretches W–O symmetrically"}, {"frequency_cm-1": 865, "symmetry": "A1u", "allowed_in": "neither Raman nor infrared", "gruneisen_parameter": 0.29, "slope_cm-1_per_GPa": 3.3, "kinetic_energy_and_motion": "O 98%; stretches W–O symmetrically"}], "other_modes_as_cm-1_and_gruneisen_parameter": [[61, 5.9], [64, 1.9], [64, 5.3], [67, 7.9], [69, 3.0], [75, 2.8], [93, 2.9], [96, 3.0], [101, 1.7], [109, 2.5], [111, 3.4], [111, 2.8], [124, 2.4], [125, 1.7], [132, 2.3], [150, 3.3], [155, 3.6], [180, 3.06], [207, 0.57], [222, 2.07], [225, 1.35], [226, 1.11], [247, 1.32], [254, 1.23]], "bulk_modulus_GPa": 76, "percent_change_of_axes_for_1_percent_of_volume": {"a": 0.27, "c": 0.46}}, "ground_state": {"method": "r²SCAN", "program": "dft", "energy_above_hull_meV_per_atom": 0, "magnetic_order": "none"}, "notes_on_the_results": {"notes": ["20 more frequencies, from 314 to 834 cm⁻¹, aren't listed.", "A separate calculation of its harmonic spectrum, by frozen waves, found no imaginary mode at its own wavevectors."]}, "run_times": {"this_property": ["r²SCAN relaxation in a fixed cell, 5 runs (28 atoms, 108 k-points): from 10 s (1 step) to 40 s (4 steps) on 16 vCPUs, summing to 2.5 min.", "r²SCAN DFPT Γ-point phonons with their ground state, 3 runs (28 atoms, 3×3×3 k-mesh): 3.0 to 3.6 min each on 16 vCPUs (AMD EPYC), summing to 9.8 min.", "Together these used 3.3 vCPU-hours."]}}